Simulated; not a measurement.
{"formula": "K3AmSi2O7", "space_group": "Cmcm", "property": "magnetic ground state among collinear orders", "method": {"name": "r²SCAN", "program": "dft", "known_error": "On compounds of Ce, Yb and the actinides in our tests, it told rightly whether a magnet has a net moment or is an antiferromagnet in 29 of 41, and gave moments to 30 of 43 that have no magnetic order."}, "notes": ["The moments are spins alone, and a site's is that within a sphere whose radius is about 0.4 of its atom's shortest bond.", "The values with spin–orbit coupling rest on a further run, with no atom moved and the spins started along c. All the others leave it out.", "One compound that might be among its lowest competing phases, KAm₉Si₆O₂₆ (structure by analogy, space group P3, with 42 atoms in its primitive cell), went uncalculated, so the energy above the hull may be too low.", "Nearly all the compounds of Am from which the hull is built are copies of like elements' compounds, so a missing competing phase is likelier than usual.", "A partly filled 5f shell has several states in r²SCAN, and a calculation can end in one that is up to 0.1 eV per atom above the lowest, with another gap and another ranking of the magnetic orders. An order of the 5f electrons can distort a crystal far more here than it really does: in our tests it strained a cubic one by 3.5%. In our tests against measurement, r²SCAN bound trivalent americium too weakly, by about 0.8 eV for each Am atom, and tetravalent by 0.4. So it can make americium divalent where it really isn't.", "The moments on americium are the spins alone, without the orbital moment. In trivalent americium, the usual kind, the orbital moment cancels the spin, so americium may really have no moment.", "r²SCAN puts the filled 5f levels of americium too high and the empty ones too low, so the real gap may be much wider than r²SCAN's, as it was by 1.5 to 2 eV in our tests of three dioxides.", "With spin–orbit coupling a gap in r²SCAN is usually too narrow, so it needn't be nearer the real one than the gap without."], "caution": "Some of these results are doubtful; see the notes after them.", "structure": {"cell": {"a": 5.831, "b": 10.147, "c": 14.231}, "sites": [["K", "4c", 0, 0.0254, 0.25], ["K", "8f", 0, 0.3245, 0.5927], ["Am", "4a", 0, 0, 0], ["Si", "8f", 0, 0.3418, 0.136], ["O", "4c", 0, 0.3074, 0.25], ["O", "8f", 0, 0.1999, 0.0831], ["O", "16h", 0.2286, 0.4251, 0.1096]], "relaxed_in": "r²SCAN", "starting_structure": "a guess, made by putting other elements into another crystal's structure, with its cell estimated from like compounds, by learned potentials and a fit to DFT's volumes"}, "values": {"magnetic_order": "ferromagnetic", "kind_of_order_is_decided_in_this_method": false, "net_moment_μB_per_formula_unit": 6.0, "magnetisation_T": 0.33, "site_moments_μB": {"Am": 5.43}, "with_spin_orbit": {"sizes_of_spin_moments_μB": {"Am": 5.26}, "net_spin_moment_μB_per_formula_unit": 5.85}, "without_it_on_the_same_k_points": {"sizes_of_spin_moments_μB": {"Am": 5.43}, "net_spin_moment_μB_per_formula_unit": 6.0}, "list_of_orders_from_another_structure_or_filling": [{"order": "parallel spins", "energy_meV_per_magnetic_atom": 0}, {"order": "spins opposed in none of the Am–Am pairs at 5.83 Å, none at 5.85 Å and half at 7.12 Å", "energy_meV_per_magnetic_atom": 0.0}, {"order": "spins opposed in none of the Am–Am pairs at 5.83 Å, none at 5.85 Å and all at 7.12 Å", "energy_meV_per_magnetic_atom": 0.1}, {"order": "spins opposed in none of the Am–Am pairs at 5.83 Å, all at 5.85 Å and all at 7.12 Å", "energy_meV_per_magnetic_atom": 0.7}, {"order": "spins opposed in all of the Am–Am pairs at 5.83 Å, half at 5.85 Å and none at 7.12 Å", "energy_meV_per_magnetic_atom": 1.0}]}, "ground_state": {"method": "r²SCAN", "program": "dft", "energy_above_hull_meV_per_atom": 6}, "notes_on_the_results": {"notes": ["By their coarse meshes of k-points, the list's energies can be several meV off.", "The runs in the list of orders had another structure, spin state or filling of the orbitals than the ground state, so their energies don't measure the coupling of its spins.", "The crystal's relaxation began in space group P6_3/mmc with 26 atoms in the primitive cell, and didn't keep that symmetry.", "The crystal lies 6 meV per atom above another structure of this formula, one built by analogy with a form of K₃SmSi₂O₇, in space group P6_3/mcm.", "The magnetic order is undecided, since the lowest states are too close to rank with confidence. One of them has opposed spins and no net moment, and the values are for another.", "This is the lowest state found from 15 collinear starts. The list's distances and energies, per Am, are from rougher runs with fewer k-points, on one structure close to the final one. With the two compared states relaxed and with the full k-points, the best other state of short period (spins opposed in none of the pairs at 5.83 Å, none at 5.85 Å and all at 7.12 Å) lies 0.1 meV per Am higher. An order that turns over less often, as with two layers up and two down, or unevenly, as with one spin in four, lies closer to parallel spins, at 0.0 meV per Am with the full k-points, but isn't counted as the best other state. In the rougher runs, an opposed order at +1.1 meV per Am has a gap in r²SCAN that is 0.10 eV wider than parallel spins'. The list leaves out further states, from +0.7 up.", "The starting structure's symmetry leaves electrons in a partly filled degenerate level, so strains that split it were tried too, and led to this state.", "Parallel spins gain 208 meV per Am on leaving the crystal's symmetry, under which the electrons share a degenerate level's orbitals equally. That comes from filling some of those orbitals rather than others, together with the distortion, and mostly from the filling if the atoms hardly move.", "Spin–orbit coupling, which the search of orders leaves out, splits an f shell's levels by itself, so the real crystal may gain nothing by distorting."]}}